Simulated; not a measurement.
{"material": "amorphous SiO₂/largely crystalline HfO₂ with an oxide layer of 75% Gd and 25% Be", "family": "dipole layers between amorphous silica and largely crystalline hafnia", "design": {"dopant": "Be", "codopant": "Gd", "share": 75}, "added_cations_1e14_per_cm2": {"Be": 1.81, "Gd": 5.44}, "method": "Learned potentials made this structure. NEP89 quenched the two films, and PET-MAD relaxed them, and then, with every mass set to 25 u, melted the middle of the stack at 5000 K, held it at 3200 K for 4.5 ps, cooled it to 1400 K in 9 ps and then to 100 K, and relaxed it. r²SCAN in VASP at 420 eV (PAW, Γ point, dipole correction) then relaxed it for up to 12 steps, towards 0.12 eV/Å. Atoms tagged 0 stayed where the potentials put them, and those tagged 2 moved as one body. A threshold shift is the vacuum step of a blank, which is the same stack with a layer of HfO₂, less this stack's. The learned potential is poor for open 4f shells, so it melted Y in place of Gd, and only the DFT relaxation tells the two apart. There Gd is trivalent, with its 4f electrons held in the core, so their levels are left out of the gap. Our DFT code has no PAW file of Eu, Gd or Yb with 4f in the core, so VASP calculated these cells. The undoped ones are our DFT code's.", "check_against_measurements": "This method missed its check: for six elements, differences between mean shifts were 0.32 V off, where 0.25 was allowed and predicting no change gives 0.44. That supports a large change's direction, and not its size. The other quantities are unchecked. No measured shift was compared for Be. Measured with Gd alone, in other stacks: about −0.35 V from a cap of unknown dose, though +0.11 V without the gate's silicon overlayer (Caraveo-Frescas et al., Applied Physics Letters, 2012).", "limits": "There is no silicon channel, gate metal or fixed charge, and the layer was put at the interface by hand. The potentials have no explicit long-range electrostatics. PET-MAD's energies favour large dipoles more than r²SCAN's do, so it probably exaggerates differences between layers. The slab's free faces can set its gap. The melt's height is fixed by an assumed volume for each oxide, which the added thickness mostly repeats.", "note": "This is one small glass. Its step scatters from glass to glass by 0.6 to 1.2 V, depending on the layer, so only the mean of many is a prediction. A state's shares are of its weight inside VASP's PAW spheres, and another division would give other shares.", "zero_of_the_shifts": "The blank only adds HfO₂ to HfO₂, which should shift nothing, yet its vacuum step lies 0.26 ± 0.05 V from that of the stack with no layer, for an unknown cause. So the zero of these shifts is unsure by about that much, and those from the blank were mostly more negative than the measured ones.", "threshold_shift_of_all_cells_V": {"mean": -0.339, "standard_error": 0.062, "cells": 125, "mean_from_the_stack_with_no_layer": -0.072}, "r2SCAN": {"vacuum_step_hafnia_less_silica_eV": -1.305, "slab_gap_eV": 4.398, "highest_filled_state_shares": {"O": 0.97, "Si": 0.01, "Hf": 0.0, "Gd": 0.02, "Be": 0.0}, "lowest_empty_state_shares": {"O": 0.12, "Si": 0.0, "Hf": 0.86, "Gd": 0.01, "Be": 0.0}, "threshold_shift_V": -0.254, "largest_force_left_eV_per_angstrom": 0.205, "dopants": {"Be": {"effective_coordination_number": 3.32, "oxygen_bond_angstrom": 1.599, "share_of_its_oxygens_on_Si": 0.33, "share_of_its_oxygens_on_Hf": 0.67}, "Gd": {"effective_coordination_number": 5.31, "oxygen_bond_angstrom": 2.298, "share_of_its_oxygens_on_Si": 0.46, "share_of_its_oxygens_on_Hf": 0.58}}, "Si_O_Si_bridges": 42, "oxygens_on_one_Si": 12, "O_O_bonds": 0}, "structure_from_the_learned_potentials": {"cell_angstrom": [10.5, 10.5, 29.0], "elements": "O O Si O O O O Si Si O O Si O O O Si O O Si Si Si O O Si O O O Si O O Si Si O O O O O Si Si O O O Si Si O O Si O O Si O O O O O O O O O Si O Si Si O O O O Si Si O O Si O Hf O Hf O Hf Hf O O Hf Hf O O O O Hf O O O O O O O Hf O Hf O Hf O Hf O O Hf O O Hf O O O Hf O Hf O O O O O Hf O O O Hf O O O O Hf Hf O Hf Hf Hf O O O Hf O O O O O Hf Gd Gd O O Be O O Gd Gd Be O O O Gd O O O O Gd", "tags": "0111010001010011100100100000110011000100101011101110101000011010111101111122111211212222112221121111121221112222222211111211121212211212222112221111111111111111111", "positions_angstrom": [[2.293, 9.936, 7.23], [7.906, 0.672, 9.971], [5.4, 8.833, 11.272], [2.78, 5.66, 10.717], [10.026, 10.475, 7.435], [9.338, 8.598, 10.821], [7.614, 9.796, 6.126], [3.198, 8.731, 6.636], [0.568, 2.601, 8.703], [9.343, 9.06, 14.228], [9.346, 1.275, 5.338], [3.711, 9.911, 13.313], [1.461, 1.271, 8.711], [9.196, 4.045, 5.47], [5.629, 2.726, 12.482], [6.391, 6.292, 9.847], [5.465, 7.587, 10.225], [6.15, 9.936, 8.282], [1.002, 10.329, 8.129], [8.75, 2.654, 13.436], [3.392, 6.002, 7.512], [3.493, 7.612, 7.788], [6.526, 8.544, 12.365], [0.441, 7.893, 5.835], [5.853, 1.203, 6.32], [0.282, 7.858, 7.477], [1.754, 5.787, 7.578], [6.083, 5.442, 6.777], [7.952, 6.478, 10.222], [5.565, 10.364, 10.651], [0.398, 6.431, 8.287], [9.341, 2.633, 6.259], [5.914, 4.969, 10.697], [3.877, 3.286, 10.61], [2.081, 8.043, 5.563], [0.166, 2.857, 7.161], [4.703, 9.292, 6.154], [2.958, 4.32, 9.772], [6.062, 10.117, 6.665], [10.09, 9.16, 5.254], [0.281, 0.776, 15.871], [6.029, 2.026, 8.781], [0.934, 3.948, 13.958], [9.2, 10.286, 6.03], [0.913, 9.492, 9.532], [1.517, 3.742, 9.348], [0.186, 9.495, 10.974], [9.614, 5.577, 7.691], [10.099, 0.54, 11.379], [5.061, 3.908, 11.59], [9.75, 2.527, 9.619], [6.267, 6.156, 8.22], [3.933, 9.022, 11.983], [4.55, 5.86, 6.31], [2.656, 0.666, 13.351], [10.116, 6.56, 5.323], [7.469, 5.895, 6.004], [5.995, 3.833, 6.781], [8.076, 2.392, 7.238], [6.38, 0.545, 9.444], [2.527, 6.752, 13.294], [9.087, 5.544, 6.115], [9.027, 1.574, 10.674], [3.85, 4.76, 8.481], [0.986, 9.162, 12.301], [1.61, 4.369, 12.573], [4.167, 4.737, 12.754], [2.763, 5.517, 12.341], [6.465, 2.39, 7.263], [8.428, 2.476, 11.862], [0.117, 6.529, 9.867], [9.349, 6.972, 10.86], [4.86, 6.16, 18.183], [8.127, 9.796, 19.296], [4.634, 0.566, 21.737], [8.126, 1.827, 23.316], [8.623, 1.18, 14.134], [0.979, 5.366, 19.492], [9.273, 3.011, 18.419], [6.372, 2.978, 23.744], [1.757, 6.612, 18.14], [1.784, 5.506, 16.398], [9.872, 4.413, 22.213], [3.333, 4.311, 17.305], [4.633, 5.815, 21.731], [9.879, 0.537, 23.69], [1.122, 0.571, 21.732], [4.628, 7.075, 23.313], [5.741, 4.744, 16.034], [6.249, 9.909, 20.143], [9.881, 8.228, 23.742], [8.129, 8.543, 21.929], [4.63, 8.542, 21.924], [6.383, 4.792, 20.069], [9.952, 6.844, 19.229], [4.626, 1.827, 23.316], [0.272, 1.734, 18.616], [4.556, 4.311, 19.055], [8.73, 2.752, 16.502], [7.64, 4.659, 15.907], [3.037, 9.721, 20.184], [1.123, 1.828, 23.314], [0.304, 5.176, 14.797], [1.123, 3.295, 21.923], [1.125, 7.078, 23.309], [2.792, 1.478, 18.939], [3.459, 6.397, 15.737], [9.765, 7.097, 14.293], [6.382, 0.537, 23.687], [4.626, 3.289, 21.921], [2.875, 5.786, 23.675], [9.878, 9.665, 22.216], [8.121, 5.821, 21.732], [2.874, 4.408, 22.21], [8.123, 3.294, 21.925], [1.117, 5.818, 21.729], [8.254, 6.441, 15.296], [8.191, 1.133, 18.428], [5.26, 2.446, 19.014], [8.817, 0.66, 16.374], [9.712, 4.358, 20.052], [2.876, 8.225, 23.741], [4.75, 9.713, 18.142], [4.564, 0.694, 19.561], [2.809, 4.561, 20.061], [6.376, 5.786, 23.689], [9.939, 9.743, 20.084], [6.376, 8.227, 23.746], [1.293, 0.247, 19.582], [6.381, 9.661, 22.218], [8.134, 0.57, 21.734], [0.188, 8.107, 17.746], [8.03, 5.94, 19.586], [6.374, 4.412, 22.215], [0.585, 7.33, 15.952], [9.873, 2.979, 23.742], [2.876, 0.536, 23.683], [8.127, 7.075, 23.317], [2.875, 2.977, 23.741], [7.022, 10.326, 15.821], [9.036, 9.32, 17.506], [1.128, 8.545, 21.919], [9.872, 5.787, 23.685], [2.879, 9.661, 22.216], [7.325, 9.942, 13.679], [1.959, 2.186, 16.99], [10.412, 2.753, 13.569], [5.096, 0.2, 13.794], [4.517, 5.523, 16.654], [7.964, 3.836, 14.101], [3.508, 8.886, 14.609], [0.416, 0.235, 13.72], [4.99, 7.951, 19.408], [3.216, 7.347, 14.517], [3.813, 1.483, 16.003], [2.082, 3.458, 15.016], [7.24, 7.732, 19.228], [4.07, 2.386, 14.018], [0.616, 4.212, 17.765], [1.41, 9.543, 18.034], [9.599, 6.497, 12.383], [8.179, 4.81, 17.927], [4.832, 10.155, 16.064]]}, "structure_after_r2SCAN": {"cell_angstrom": [10.5, 10.5, 29.0], "elements": "O O Si O O O O Si Si O O Si O O O Si O O Si Si Si O O Si O O O Si O O Si Si O O O O O Si Si O O O Si Si O O Si O O Si O O O O O O O O O Si O Si Si O O O O Si Si O O Si O Hf O Hf O Hf Hf O O Hf Hf O O O O Hf O O O O O O O Hf O Hf O Hf O Hf O O Hf O O Hf O O O Hf O Hf O O O O O Hf O O O Hf O O O O Hf Hf O Hf Hf Hf O O O Hf O O O O O Hf Gd Gd O O Be O O Gd Gd Be O O O Gd O O O O Gd", "tags": "0111010001010011100100100000110011000100101011101110101000011010111101111122111211212222112221121111121221112222222211111211121212211212222112221111111111111111111", "positions_angstrom": [[2.293, 9.936, 7.23], [7.943, 0.676, 9.9], [5.37, 8.808, 11.274], [2.782, 5.692, 10.662], [10.026, 10.475, 7.435], [9.332, 8.604, 10.814], [7.614, 9.796, 6.126], [3.198, 8.731, 6.636], [0.568, 2.601, 8.703], [9.279, 9.109, 14.151], [9.346, 1.275, 5.338], [3.618, 9.96, 13.197], [1.461, 1.271, 8.711], [9.196, 4.045, 5.47], [5.647, 2.778, 12.484], [6.396, 6.303, 9.836], [5.468, 7.599, 10.195], [6.15, 9.936, 8.282], [1.002, 10.329, 8.129], [8.705, 2.725, 13.395], [3.392, 6.002, 7.512], [3.493, 7.612, 7.788], [6.378, 8.445, 12.462], [0.441, 7.893, 5.835], [5.853, 1.203, 6.32], [0.282, 7.858, 7.477], [1.754, 5.787, 7.578], [6.083, 5.442, 6.777], [7.954, 6.491, 10.208], [5.679, 10.344, 10.702], [0.398, 6.431, 8.287], [9.341, 2.633, 6.259], [5.926, 4.978, 10.672], [3.871, 3.305, 10.627], [2.081, 8.043, 5.563], [0.166, 2.857, 7.161], [4.703, 9.292, 6.154], [2.956, 4.324, 9.765], [6.062, 10.117, 6.665], [10.09, 9.16, 5.254], [0.202, 0.848, 15.858], [6.029, 2.026, 8.781], [0.902, 4.027, 13.894], [9.2, 10.286, 6.03], [0.914, 9.489, 9.527], [1.522, 3.74, 9.34], [0.182, 9.499, 10.964], [9.614, 5.577, 7.691], [10.084, 0.544, 11.353], [5.07, 3.946, 11.582], [9.757, 2.553, 9.623], [6.267, 6.156, 8.22], [3.861, 9.076, 11.863], [4.55, 5.86, 6.31], [2.595, 0.742, 13.244], [10.116, 6.56, 5.323], [7.469, 5.895, 6.004], [5.995, 3.833, 6.781], [8.076, 2.392, 7.238], [6.398, 0.543, 9.44], [2.488, 6.804, 13.213], [9.087, 5.544, 6.115], [9.022, 1.585, 10.649], [3.85, 4.76, 8.481], [0.986, 9.176, 12.291], [1.607, 4.411, 12.51], [4.166, 4.805, 12.714], [2.756, 5.563, 12.284], [6.465, 2.39, 7.263], [8.38, 2.466, 11.83], [0.117, 6.532, 9.866], [9.348, 6.974, 10.849], [4.795, 6.264, 18.09], [8.066, 9.91, 19.222], [4.564, 0.76, 21.645], [8.056, 2.022, 23.224], [8.595, 1.273, 14.133], [0.901, 5.505, 19.413], [9.215, 3.142, 18.338], [6.302, 3.173, 23.652], [1.688, 6.738, 18.071], [1.722, 5.61, 16.347], [9.802, 4.608, 22.121], [3.26, 4.412, 17.251], [4.563, 6.01, 21.639], [9.808, 0.732, 23.598], [1.052, 0.765, 21.64], [4.558, 7.27, 23.221], [5.668, 4.795, 15.971], [6.203, 10.083, 20.068], [9.811, 8.423, 23.65], [8.059, 8.738, 21.837], [4.56, 8.737, 21.832], [6.303, 4.962, 19.994], [9.878, 6.968, 19.129], [4.556, 2.022, 23.224], [0.202, 1.867, 18.575], [4.484, 4.437, 18.982], [8.674, 2.864, 16.44], [7.565, 4.726, 15.843], [2.962, 9.875, 20.114], [1.053, 2.023, 23.222], [0.292, 5.27, 14.73], [1.052, 3.489, 21.831], [1.055, 7.273, 23.217], [2.72, 1.605, 18.907], [3.392, 6.475, 15.662], [9.705, 7.16, 14.257], [6.312, 0.732, 23.595], [4.555, 3.484, 21.829], [2.805, 5.98, 23.583], [9.808, 9.86, 22.124], [8.051, 6.016, 21.64], [2.804, 4.603, 22.118], [8.053, 3.488, 21.833], [1.047, 6.013, 21.637], [8.21, 6.496, 15.259], [8.147, 1.237, 18.342], [5.178, 2.577, 18.944], [8.738, 0.757, 16.322], [9.639, 4.51, 19.972], [2.806, 8.42, 23.649], [4.68, 9.82, 18.104], [4.497, 0.82, 19.483], [2.741, 4.728, 19.984], [6.306, 5.98, 23.597], [9.866, 9.903, 20.018], [6.306, 8.422, 23.654], [1.215, 0.379, 19.513], [6.311, 9.855, 22.126], [8.063, 0.765, 21.642], [0.131, 8.221, 17.663], [7.968, 6.065, 19.497], [6.304, 4.607, 22.123], [0.521, 7.428, 15.881], [9.803, 3.174, 23.65], [2.806, 0.731, 23.591], [8.057, 7.27, 23.225], [2.804, 3.172, 23.649], [6.964, 10.403, 15.732], [8.974, 9.417, 17.448], [1.058, 8.74, 21.827], [9.802, 5.981, 23.593], [2.809, 9.856, 22.124], [7.268, 10.036, 13.552], [1.906, 2.272, 16.935], [10.363, 2.847, 13.505], [5.013, 0.227, 13.695], [4.455, 5.602, 16.575], [7.92, 3.922, 14.039], [3.376, 8.949, 14.495], [0.372, 0.297, 13.693], [4.932, 8.046, 19.379], [3.136, 7.41, 14.435], [3.781, 1.509, 15.969], [2.042, 3.522, 14.948], [7.191, 7.861, 19.165], [4.012, 2.441, 13.976], [0.546, 4.351, 17.695], [1.334, 9.661, 17.983], [9.583, 6.5, 12.37], [8.102, 4.918, 17.851], [4.76, 10.123, 15.977]]}, "run_times": ["melt and quench of 2 cells with the learned potential PET-MAD, 64 runs (163 atoms): 2,070 to 7,181 s each on 4 vCPUs (AMD EPYC, Intel Xeon).", "r²SCAN relaxation in VASP, 127 runs (163 atoms): 736 to 7,932 s each on 16 vCPUs (AMD EPYC, Intel Xeon).", "HSE06 single point in VASP, 4 runs (163 atoms): 1,262 to 3,246 s each on 16 vCPUs (AMD EPYC)."]}